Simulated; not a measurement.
{"formula": "Ba2V(BO3)2", "space_group": "C2/m", "property": "orbital make-up of the electronic states", "method": {"name": "r²SCAN+U (U = 1 eV on V), with Löwdin's projections of the states", "program": "our DFT code", "known_error": "In our tests on eleven compounds of Cr to Ni, VASP's U, which acts on other orbitals than our DFT code's, gave the d states 1 to 9 points more of the valence edge, in one made the lowest empty state another band's, and moved the d states' centre up by up to 0.4 eV and the anion's p down by up to 0.6 in the five where those were compared, while another choice of orbitals often changes a share by 10 to 60% of itself."}, "notes": ["Our DFT code projects the states on free atoms' orbitals, made orthogonal by Löwdin's method, and our own script averages over energy, so counts and shares are approximate.", "A shell's centre is the mean energy of the middle 80% of its filled states, over all its element's atoms, and its marks are the means around their 10% and 90% points. Its count includes its share of the bonds, so a formally empty shell has one too.", "What a shell has below the lowest energy that is counted, as in the 2s bands of N, O and F, is left out, so its count can be short.", "Energies are from the valence-band top, and states are counted down to −12 eV, or −17 for Ba 5p. A shell may have gaps between its marks, so its centre is a mean and needn't be a level. Weight in a distant band can pull a mark far out, and the centre too.", "The U lowers the filled states of the shell that it acts on and raises the empty ones, so these figures depend on its size.", "The shares of the highest filled and the lowest empty state are means over any states that are degenerate with them. Those within 0.3 eV can differ, since a flatter band nearby can outweigh that state.", "The rest of the states lies in shells that aren't named, such as most elements' outer s, or in no orbital, as between the atoms. Most metals' empty p shells aren't projected on, so their neighbours' counts and shares take in part of that weight.", "The empty d shell of Ba is projected on for the shares, and not for the counts.", "The d shell of Ba is wide enough to take in part of the neighbours' states, so its weight in the filled states can be too high.", "These states are calculated without spin–orbit coupling, which would split Ba 5p.", "The remaining notes are on the crystal's structure and ground state.", "In our tests on oxides, the gap in r²SCAN with a U missed measured ones by 0.5 eV on average, and was about as often too wide as too narrow.", "r²SCAN+U can choose the wrong magnetic order, or give one to a crystal that really has none."], "caution": "The crystal's structure or ground state is in some doubt; see the notes after the results.", "structure": {"cell": {"a": 9.407, "b": 5.352, "c": 6.343, "beta": 118.47}, "sites": [["Ba", "4i", 0.2168, 0, 0.6785], ["V", "2a", 0, 0, 0], ["B", "4i", 0.4232, 0, 0.2323], ["O", "4i", 0.2654, 0, 0.1912], ["O", "8j", 0.0033, 0.2767, 0.2511]], "relaxed_in": "r²SCAN+U (U = 1 eV on V)", "starting_structure": "a calculated one from the Open Quantum Materials Database"}, "values": {"filled_shells": {"Ba 5p": {"electrons_per_atom": 5.9, "centre_eV": -13.09, "lower_mark_eV": -13.5, "upper_mark_eV": -11.5}, "V 3d": {"electrons_per_atom": 3.5, "centre_eV": -0.95, "lower_mark_eV": -5.6, "upper_mark_eV": -0.1}, "B 2p": {"electrons_per_atom": 1.0, "centre_eV": -6.65, "lower_mark_eV": -7.4, "upper_mark_eV": -5.5}, "O 2p": {"electrons_per_atom": 5.0, "centre_eV": -4.99, "lower_mark_eV": -7.8, "upper_mark_eV": -3.2}}, "shares_within_0.3_eV_of_the_valence_band_top_percent": {"V 3d": 86, "O 2p": 11, "Ba 5d": 1, "B 2p": 1, "the rest": 1}, "shares_within_0.3_eV_of_the_conduction_band_bottom_percent": {"Ba 5d": 64, "V 3d": 11, "B 2p": 10, "O 2p": 6, "the rest": 8}, "shares_of_the_highest_filled_state_percent": {"V 3d": 83, "O 2p": 16, "Ba 5d": 1, "the rest": 1}, "shares_of_the_lowest_empty_state_percent": {"Ba 5d": 73, "B 2p": 7, "O 2p": 6, "V 3d": 5, "the rest": 8}}, "ground_state": {"method": "r²SCAN+U", "program": "our DFT code", "energy_above_hull_meV_per_atom": 0, "magnetic_order": "antiferromagnetic"}, "notes_on_the_results": {"notes": ["The highest energy at which Ba 5p holds most of the states is −12.54 eV, and the next band begins 3.40 eV above that.", "The remaining notes are on the crystal's structure and ground state.", "The lowest calculated mixture of competing phases rests on the fitted energy of V, with which that metal's compounds are usually off by 0.1 eV for each of its atoms, and seldom by over 0.3. Alloys and other metal-rich compounds of V are left out in r²SCAN+U, and one of them might lower the mixture."]}, "run_times": {"this_property": ["Our DFT code, r²SCAN+U single point with density of states, 2 runs (22 atoms, 60 k-points, 630-point k-mesh for the density of states, spin-polarised): 72 to 87 s each on 16 vCPUs (AMD EPYC).", "Of these, the runs added for the analysis of the shells (methods run: r²SCAN+U) used 23 vCPU-minutes.", "Of these, the runs added for the analysis of the band edges (methods run: r²SCAN+U) used 19 vCPU-minutes.", "A calculation may also rest on runs that weren't added for it."]}}